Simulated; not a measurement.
{"formula": "CuRhO2", "space_group": "P6_3/mmc", "property": "Bader charges", "method": {"name": "r²SCAN, with Bader's analysis of the density", "program": "our DFT code", "known_error": "In our tests on over 100 crystals, our DFT code's and VASP's mean charges of an element differed by 0.01 e in the median, and by about 0.3 e at most, in perchlorates, where our DFT code's match a calculation with all the electrons."}, "notes": ["A Bader charge is not an oxidation state: in a salt it's usually smaller, and in an alloy it also counts how the atoms share the space.", "Our own script averages the atoms' charges, and gives any maximum of the density on a bond between two like atoms of a non-metal or metalloid to those atoms.", "The remaining notes are on the crystal's structure and ground state.", "r²SCAN puts Cu's and Ag's filled d levels too high, so such a compound's gap is typically 0.8 to 1.5 eV too narrow, and can close."], "structure": {"cell": {"a": 3.085, "c": 11.351}, "sites": [["Cu", "2c", "1/3", "2/3", 0.25], ["Rh", "2a", 0, 0, 0], ["O", "4f", "1/3", "2/3", 0.0892]], "relaxed_in": "r²SCAN", "starting_structure": "a calculated one from the Open Quantum Materials Database"}, "values": {"mean_charges_e": {"Cu": 0.61, "Rh": 1.36, "O": -0.99}, "mean_basin_volumes_Å3": {"Cu": 15.1, "Rh": 11.8, "O": 9.9}}, "ground_state": {"method": "r²SCAN", "program": "our DFT code", "energy_above_hull_meV_per_atom": 0, "magnetic_order": "none"}, "run_times": {"this_property": ["Our DFT code, r²SCAN single point with Bader charges (8 atoms, 576 k-points): 9 s on 4 vCPUs (AMD EPYC)."]}}